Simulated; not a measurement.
{"material": "amorphous SiO₂/largely crystalline HfO₂ with an oxide layer of 50% Lu and 50% Sc", "family": "dipole layers between amorphous silica and largely crystalline hafnia", "design": {"dopant": "Sc", "codopant": "Lu", "share": 50}, "added_cations_1e14_per_cm2": {"Lu": 3.63, "Sc": 3.63}, "method": "Learned potentials made this structure. NEP89 quenched the two films, and PET-MAD relaxed them, and then, with every mass set to 25 u, melted the middle of the stack at 5000 K, held it at 3200 K for 4.5 ps, cooled it to 1400 K in 9 ps and then to 100 K, and relaxed it. r²SCAN at 500 eV (PAW, Γ point, dipole correction) then relaxed it for up to 12 steps, towards 0.12 eV/Å. Atoms tagged 0 stayed where the potentials put them, and those tagged 2 moved as one body. The undoped stacks' and crystalline oxides' values were calculated beforehand in the DFT code, with the same PAW files. A threshold shift is the vacuum step of a blank, which is the same stack with a layer of HfO₂, less this stack's.", "check_against_measurements": "This method missed its check: for six elements, differences between mean shifts were 0.32 V off, where 0.25 was allowed and predicting no change gives 0.44. That supports a large change's direction, and not its size. The other quantities are unchecked. No measured shift was compared for Lu. Measured with Sc alone, in other stacks: −0.05 V for a whole film of its oxide, with fixed charge taken out (Adachi et al., ECS Transactions 11(4), 157, 2007).", "limits": "There is no silicon channel, gate metal or fixed charge, and the layer was put at the interface by hand. The potentials have no explicit long-range electrostatics. PET-MAD's energies favour large dipoles more than r²SCAN's do, so it probably exaggerates differences between layers. The slab's free faces can set its gap. The melt's height is fixed by an assumed volume for each oxide, which the added thickness mostly repeats.", "note": "This is one small glass. Its step scatters from glass to glass by 0.6 to 1.2 V, depending on the layer, so only the mean of many is a prediction. A state's shares are as the DFT code divides it among the atoms, and another division would give other shares.", "zero_of_the_shifts": "The blank only adds HfO₂ to HfO₂, which should shift nothing, yet its vacuum step lies 0.26 ± 0.05 V from that of the stack with no layer, for an unknown cause. So the zero of these shifts is unsure by about that much, and those from the blank were mostly more negative than the measured ones. This layer's mean shift is negative from the blank and positive from the stack with no layer, so the calculation doesn't show which way it moves a threshold.", "threshold_shift_of_all_cells_V": {"mean": -0.151, "standard_error": 0.079, "cells": 128, "mean_from_the_stack_with_no_layer": 0.113}, "r2SCAN": {"vacuum_step_hafnia_less_silica_eV": -0.821, "slab_gap_eV": 4.49, "highest_filled_state_shares": {"O": 0.94, "Si": 0.02, "Hf": 0.01, "Sc": 0.02, "Lu": 0.02}, "lowest_empty_state_shares": {"O": 0.39, "Si": 0.0, "Hf": 0.59, "Sc": 0.02, "Lu": 0.0}, "threshold_shift_V": -0.801, "largest_force_left_eV_per_angstrom": 0.044, "dopants": {"Lu": {"effective_coordination_number": 4.66, "oxygen_bond_angstrom": 2.183, "share_of_its_oxygens_on_Si": 0.78, "share_of_its_oxygens_on_Hf": 0.39}, "Sc": {"effective_coordination_number": 5.0, "oxygen_bond_angstrom": 2.092, "share_of_its_oxygens_on_Si": 0.47, "share_of_its_oxygens_on_Hf": 0.58}}, "Si_O_Si_bridges": 38, "oxygens_on_one_Si": 20, "O_O_bonds": 0}, "structure_from_the_learned_potentials": {"cell_angstrom": [10.5, 10.5, 29.0], "elements": "O Si O Si O O O Si Si Si Si O O O O O O O Si O O O O O O O O Si Si O O O Si Si Si Si O O O O O Si O Si Si O O Si O O O Si Si Si O O Si O O O O O O O O O O Si Si O O Si O O O O Hf O Hf O Hf O O O O O O O Hf O O O O Hf O Hf Hf Hf Hf Hf O O O O O O O O Hf Hf O O O O O O O O Hf Hf O O Hf O Hf O O Hf O Hf O Hf O O Hf O Hf O Hf Hf O Hf O O Sc O Lu O Sc Lu O Sc Sc Lu O O O O O O O O O Lu", "tags": "11100011011101111000110011011101001011001111000111100000000100000100000112211211111112122112122122112222121111211122211212222222211211212212112211111111111111111111", "positions_angstrom": [[8.012, 3.168, 12.314], [3.013, 6.047, 15.531], [6.223, 2.863, 9.526], [8.991, 2.382, 6.418], [5.299, 9.043, 7.317], [9.316, 6.219, 5.332], [7.719, 4.107, 18.832], [8.218, 5.974, 14.375], [4.609, 7.704, 7.9], [0.413, 4.721, 10.476], [6.64, 3.736, 12.949], [2.388, 1.58, 10.79], [9.418, 9.768, 7.68], [6.928, 5.08, 13.838], [7.092, 5.346, 9.822], [4.78, 9.446, 11.535], [2.383, 9.622, 10.283], [3.86, 3.095, 8.206], [1.38, 1.75, 6.777], [6.755, 5.609, 5.325], [0.909, 5.452, 11.836], [4.424, 7.848, 9.479], [10.026, 8.776, 5.331], [5.055, 3.831, 6.066], [4.402, 4.969, 9.705], [8.307, 1.473, 10.281], [8.08, 2.36, 7.772], [3.667, 8.57, 10.743], [9.095, 2.306, 11.445], [6.315, 5.824, 16.352], [10.437, 7.407, 7.53], [5.9, 2.792, 14.015], [5.292, 5.45, 5.998], [2.692, 6.386, 6.349], [2.593, 0.718, 9.486], [8.342, 5.941, 8.958], [3.07, 7.414, 11.663], [9.764, 5.652, 9.737], [0.071, 2.704, 6.691], [8.96, 0.892, 5.714], [1.831, 4.414, 9.705], [5.996, 9.168, 12.635], [10.126, 3.335, 10.732], [2.038, 2.488, 14.471], [9.948, 10.167, 6.182], [8.339, 5.241, 7.517], [8.464, 3.611, 5.499], [7.308, 1.719, 9.035], [1.914, 3.739, 13.458], [0.6, 2.499, 15.387], [8.699, 1.109, 15.183], [4.161, 2.634, 6.684], [5.199, 0.071, 7.832], [8.218, 5.172, 5.898], [0.951, 0.298, 6.179], [2.693, 2.35, 6.012], [10.4, 7.28, 5.899], [2.547, 5.174, 7.442], [3.906, 0.121, 8.811], [10.121, 8.711, 10.03], [8.208, 7.57, 8.799], [5.4, 6.366, 7.365], [3.919, 6.022, 5.315], [6.625, 0.3, 8.54], [1.715, 1.569, 8.341], [5.624, 4.223, 11.749], [4.995, 1.237, 6.706], [9.597, 8.398, 8.53], [3.162, 4.442, 8.77], [3.12, 7.67, 7.243], [1.366, 6.71, 5.498], [5.865, 4.333, 10.128], [5.556, 6.16, 20.023], [1.799, 9.72, 23.681], [1.8, 6.222, 23.685], [8.534, 6.476, 18.722], [3.865, 4.682, 19.611], [1.798, 2.72, 23.681], [9.426, 0.826, 19.545], [10.232, 2.697, 20.071], [3.919, 0.804, 19.472], [1.059, 10.005, 15.898], [3.048, 6.442, 19.373], [4.108, 5.268, 14.509], [3.15, 2.609, 15.639], [4.204, 4.472, 21.671], [0.441, 8.228, 17.927], [9.454, 4.478, 21.67], [2.95, 7.971, 23.256], [5.379, 9.774, 20.013], [2.472, 1.293, 18.143], [9.458, 7.97, 21.672], [10.34, 1.0, 17.81], [2.947, 0.971, 23.254], [6.725, 0.973, 21.868], [5.836, 7.835, 15.675], [0.364, 9.72, 22.152], [5.615, 6.222, 22.156], [4.257, 7.95, 19.499], [9.782, 7.946, 19.416], [9.451, 0.977, 21.669], [1.479, 4.472, 21.867], [9.491, 9.724, 23.62], [9.489, 2.725, 23.621], [5.81, 7.886, 18.069], [9.492, 6.222, 23.627], [7.683, 1.294, 18.726], [6.405, 9.741, 16.203], [1.274, 10.024, 17.839], [6.679, 5.941, 18.31], [6.729, 4.474, 21.865], [8.369, 9.404, 19.161], [6.844, 2.794, 16.403], [6.41, 0.075, 13.326], [4.201, 0.972, 21.671], [7.052, 6.222, 23.684], [4.242, 9.723, 23.629], [0.306, 9.826, 20.002], [6.305, 2.66, 18.38], [8.196, 0.973, 23.253], [5.069, 2.68, 20.03], [4.242, 6.22, 23.625], [8.201, 7.971, 23.255], [1.484, 7.972, 21.865], [2.947, 4.47, 23.255], [7.048, 2.724, 23.682], [6.732, 7.971, 21.867], [5.611, 2.723, 22.155], [7.05, 9.721, 23.682], [1.831, 3.155, 17.314], [2.355, 3.616, 19.152], [5.612, 9.721, 22.156], [10.434, 3.919, 17.687], [0.19, 6.159, 20.076], [0.362, 2.722, 22.152], [5.206, 0.967, 18.001], [8.199, 4.473, 23.255], [1.476, 0.971, 21.864], [9.656, 4.552, 19.443], [0.364, 6.223, 22.155], [5.087, 4.348, 17.968], [10.466, 0.348, 14.579], [4.206, 7.978, 21.674], [4.238, 2.722, 23.624], [6.646, 9.898, 18.277], [1.85, 6.328, 14.365], [9.271, 8.128, 11.936], [5.374, 8.202, 13.804], [5.394, 4.148, 15.602], [3.058, 5.578, 12.584], [9.956, 1.342, 12.381], [6.693, 0.927, 14.994], [0.344, 5.131, 13.819], [9.092, 2.952, 16.304], [9.251, 6.294, 13.132], [7.295, 8.517, 11.936], [9.178, 4.823, 15.133], [7.768, 7.354, 15.026], [1.819, 1.045, 13.709], [2.429, 4.984, 16.609], [3.024, 9.458, 18.981], [10.431, 9.419, 13.172], [3.845, 7.296, 16.11], [1.2, 0.195, 11.855]]}, "structure_after_r2SCAN": {"cell_angstrom": [10.5, 10.5, 29.0], "elements": "O Si O Si O O O Si Si Si Si O O O O O O O Si O O O O O O O O Si Si O O O Si Si Si Si O O O O O Si O Si Si O O Si O O O Si Si Si O O Si O O O O O O O O O O Si Si O O Si O O O O Hf O Hf O Hf O O O O O O O Hf O O O O Hf O Hf Hf Hf Hf Hf O O O O O O O O Hf Hf O O O O O O O O Hf Hf O O Hf O Hf O O Hf O Hf O Hf O O Hf O Hf O Hf Hf O Hf O O Sc O Lu O Sc Lu O Sc Sc Lu O O O O O O O O O Lu", "tags": "11100011011101111000110011011101001011001111000111100000000100000100000112211211111112122112122122112222121111211122211212222222211211212212112211111111111111111111", "positions_angstrom": [[7.92, 3.084, 12.314], [2.78, 5.973, 15.436], [6.217, 2.877, 9.46], [8.991, 2.382, 6.418], [5.299, 9.043, 7.317], [9.316, 6.219, 5.332], [7.397, 3.935, 18.708], [8.039, 5.861, 14.325], [4.609, 7.704, 7.9], [0.368, 4.681, 10.452], [6.51, 3.635, 12.904], [2.294, 1.463, 10.795], [9.418, 9.768, 7.68], [6.766, 4.994, 13.756], [7.098, 5.348, 9.831], [4.582, 9.393, 11.516], [2.297, 9.54, 10.132], [3.86, 3.095, 8.206], [1.38, 1.75, 6.777], [6.755, 5.609, 5.325], [0.771, 5.429, 11.82], [4.426, 7.812, 9.473], [10.026, 8.776, 5.331], [5.055, 3.831, 6.066], [4.414, 4.998, 9.65], [8.276, 1.438, 10.259], [8.08, 2.36, 7.772], [3.545, 8.495, 10.665], [9.03, 2.271, 11.433], [5.993, 5.654, 16.249], [10.437, 7.407, 7.53], [5.708, 2.687, 13.915], [5.292, 5.45, 5.998], [2.692, 6.386, 6.349], [2.559, 0.665, 9.463], [8.342, 5.941, 8.958], [2.891, 7.326, 11.519], [9.771, 5.646, 9.695], [0.071, 2.704, 6.691], [8.96, 0.892, 5.714], [1.836, 4.401, 9.738], [5.82, 9.069, 12.568], [10.044, 3.318, 10.71], [1.865, 2.372, 14.37], [9.948, 10.167, 6.182], [8.339, 5.241, 7.517], [8.464, 3.611, 5.499], [7.293, 1.719, 9.016], [1.718, 3.641, 13.379], [0.423, 2.376, 15.288], [8.485, 0.998, 15.043], [4.161, 2.634, 6.684], [5.199, 0.071, 7.832], [8.218, 5.172, 5.898], [0.951, 0.298, 6.179], [2.693, 2.35, 6.012], [10.4, 7.28, 5.899], [2.547, 5.174, 7.442], [3.906, 0.121, 8.811], [10.105, 8.73, 10.032], [8.208, 7.57, 8.799], [5.4, 6.366, 7.365], [3.919, 6.022, 5.315], [6.625, 0.3, 8.54], [1.715, 1.569, 8.341], [5.549, 4.136, 11.675], [4.995, 1.237, 6.706], [9.597, 8.398, 8.53], [3.162, 4.442, 8.77], [3.12, 7.67, 7.243], [1.366, 6.71, 5.498], [5.857, 4.331, 10.088], [5.22, 5.99, 19.892], [1.419, 9.548, 23.55], [1.42, 6.05, 23.554], [8.212, 6.305, 18.577], [3.559, 4.525, 19.483], [1.417, 2.548, 23.55], [9.101, 0.65, 19.419], [9.9, 2.523, 19.941], [3.58, 0.647, 19.32], [0.838, 9.87, 15.761], [2.732, 6.278, 19.223], [3.888, 5.184, 14.433], [2.992, 2.548, 15.53], [3.824, 4.3, 21.541], [0.084, 8.083, 17.755], [9.074, 4.306, 21.539], [2.57, 7.799, 23.126], [5.02, 9.61, 19.885], [2.13, 1.161, 18.002], [9.077, 7.798, 21.541], [9.963, 0.822, 17.654], [2.566, 0.798, 23.123], [6.345, 0.801, 21.737], [5.613, 7.699, 15.584], [-0.016, 9.548, 22.021], [5.235, 6.05, 22.025], [3.922, 7.792, 19.346], [9.461, 7.771, 19.265], [9.07, 0.805, 21.538], [1.099, 4.3, 21.736], [9.11, 9.552, 23.489], [9.108, 2.553, 23.49], [5.516, 7.727, 17.956], [9.112, 6.05, 23.496], [7.323, 1.111, 18.692], [6.186, 9.6, 16.109], [0.94, 9.868, 17.698], [6.362, 5.772, 18.19], [6.349, 4.301, 21.735], [8.044, 9.228, 19.061], [6.584, 2.618, 16.308], [6.228, -0.028, 13.247], [3.82, 0.8, 21.54], [6.671, 6.05, 23.553], [3.861, 9.551, 23.498], [-0.025, 9.655, 19.868], [5.987, 2.479, 18.268], [7.816, 0.8, 23.122], [4.727, 2.512, 19.899], [3.861, 6.048, 23.494], [7.82, 7.799, 23.124], [1.104, 7.799, 21.734], [2.566, 4.298, 23.124], [6.668, 2.552, 23.551], [6.351, 7.798, 21.736], [5.231, 2.551, 22.024], [6.67, 9.549, 23.551], [1.564, 3.056, 17.196], [2.038, 3.477, 19.041], [5.232, 9.549, 22.025], [10.16, 3.76, 17.583], [-0.152, 5.991, 19.947], [-0.019, 2.55, 22.021], [4.871, 0.81, 17.857], [7.818, 4.3, 23.124], [1.095, 0.799, 21.734], [9.322, 4.381, 19.324], [-0.017, 6.051, 22.025], [4.758, 4.154, 17.823], [10.267, 0.257, 14.457], [3.826, 7.806, 21.543], [3.858, 2.55, 23.493], [6.333, 9.732, 18.184], [1.656, 6.28, 14.252], [9.096, 8.012, 11.848], [5.196, 8.066, 13.703], [5.055, 3.954, 15.539], [2.892, 5.5, 12.497], [9.894, 1.291, 12.341], [6.477, 0.797, 14.93], [0.175, 5.043, 13.78], [8.838, 2.8, 16.201], [9.078, 6.219, 13.098], [7.11, 8.419, 11.848], [8.996, 4.7, 15.057], [7.562, 7.204, 15.033], [1.681, 0.92, 13.637], [2.144, 4.895, 16.472], [2.694, 9.301, 18.813], [10.24, 9.312, 13.063], [3.599, 7.221, 16.019], [1.08, 0.009, 11.768]]}, "run_times": ["melt and quench of 2 cells with the learned potential PET-MAD, 64 runs (164 atoms): 2,068 to 5,318 s each on 4 vCPUs (AMD EPYC, Intel Xeon).", "r²SCAN relaxation, 128 runs (164 atoms): 130 to 958 s each on 16 vCPUs (AMD EPYC, Intel Xeon).", "HSE06 single point, 4 runs (164 atoms): 495 to 709 s each on 16 vCPUs (AMD EPYC)."]}